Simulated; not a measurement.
{"formula": "BaSe", "space_group": "Fm-3m", "property": "the band gap in the modified Becke–Johnson potential, a semilocal stand-in for a hybrid", "method": {"name": "the mBJ potential, starting from the crystal as relaxed in r²SCAN+rVV10", "program": "VASP 6.6.1", "run_in": "mBJ", "in_general": "Tran and Blaha's potential (2009) is made for gaps. It is self-consistent on the ground state's structure and magnetic order, without spin–orbit coupling. In our tests against measured gaps, it erred by 0.2 eV without bias for 29 common s–p semiconductors, where r²SCAN was 0.55 too low. mBJ averaged 0.7 too low for wide-gap insulators, 0.4 for empty d shells and 1.3 for copper(I). Open d shells can be far off. VASP gives the potential and its levels, and our own scripts find the band edges.", "caveats": ["The authors of mBJ fitted its two parameters to the measured band gaps of 23 solids, and this crystal may have been among them."]}, "structure": {"cell": {"a": 6.608}, "sites": [["Ba", "4a", 0, 0, 0], ["Se", "4b", 0.5, 0.5, 0.5]], "relaxed_in": "r²SCAN+rVV10", "starting_structure": "a measured one from the Crystallography Open Database"}, "values": {"band_gap_in_mBJ_in_eV": 2.88, "excess_of_the_least_direct_gap_over_the_band_gap_in_mBJ_in_eV": 0.16}, "notes_on_the_results": {"notes": ["Band gap in mBJ, by VASP, on the structure that r²SCAN+rVV10 gave: 2.88 eV, indirect, from Γ to X. The least direct gap is 3.05 eV, at X.", "The potential's strength c, which follows from the cell's mean of |∇ρ|/ρ, is 1.25. Becke and Johnson's own potential has c = 1.", "Band gap in r²SCAN+rVV10 itself, by our DFT code in the ground state: 2.31 eV, indirect, from Γ to X."]}, "run_times": {"this_calculation": ["VASP, mBJ ground state and band-edge search (2 atoms, 5×5×5 k-mesh): 31 s on 16 vCPUs (AMD EPYC)."]}}